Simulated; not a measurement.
{"formula": "CeCuNpS4", "space_group": "P2_1/m", "property": "a calculation that gave no result", "of": {"calculation": "relaxation and ground state"}, "method": {"name": "r²SCAN", "program": "dft"}, "structure": {"left_out_as_possibly_compressed": true, "relaxed_in": null, "starting_structure": "a calculated one from the Alexandria database"}, "notes_on_the_results": {"notes": ["It was stopped before it finished."]}, "run_times": {"relaxation_and_ground_state": ["The learned potential PET-OMat, first guess at the structure, which DFT may not use (14 atoms): 8 s on 4 vCPUs (Intel Xeon).", "r²SCAN single point, with its SCF unconverged (14 atoms, 36 k-points, spin-polarised): 3.9 min on 4 vCPUs (Intel Xeon).", "r²SCAN single point, with its SCF unconverged, 3 runs (28 atoms, spin-polarised): from 13 min to 18 min (both of those: 168 k-points) on 16 vCPUs (Intel Xeon), summing to 47 min.", "r²SCAN single point, 54 runs (spin-polarised): from 62 s (14 atoms, 120 k-points, light settings) to 57 min (28 atoms, 60 k-points, light settings) on 16 vCPUs, summing to 8.1 h.", "r²SCAN single point, 2 runs (28 atoms, 168 k-points, spin-polarised): 43 min to 1.7 h each on 32 vCPUs (Intel Xeon).", "r²SCAN relaxation, 2 runs (14 atoms, 150 k-points, spin-polarised): 16 min (9 steps) and 35 min (8 steps) on 16 vCPUs (Intel Xeon).", "r²SCAN relaxation, 11 runs (spin-polarised): from 20 min (28 atoms, 36 k-points, 2 steps) to 4.4 h (28 atoms, 168 k-points, 4 steps) on 32 vCPUs, summing to 22 h.", "r²SCAN relaxation, with its SCF unconverged, 12 runs (spin-polarised): from 3.6 min (28 atoms, 40 k-points) to 51 min (28 atoms, 168 k-points) on 16 vCPUs, summing to 3.7 h.", "Together these used 984 vCPU-hours."]}}